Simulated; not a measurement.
{"formula": "Nb2V3P2", "space_group": "C2/m", "property": "optical response and colour of a metal", "method": {"name": "r²SCAN", "program": "dft", "known_error": "In our tests on 21 metals, its reflectance near 633 nm missed the measured one by 4 percentage points in the median, but by 19 to 28 in copper, TiN and AuAl₂, and in an earlier test by 38 in VN."}, "notes": ["The spectrum is that of independent particles, without local fields or spin–orbit coupling. The free electrons' damping isn't calculated, but taken as 0.1 eV. The transitions between bands are smeared by 0.1 eV, and their lifetimes, which would smooth peaks and dips, are left out.", "A reflectance is a flat surface's at normal incidence, and the colour is that of its mirror reflection in daylight. They and ε are means over polarisations. The film is free-standing and has that mean ε, and the sunlight is AM1.5G. The sphere is far smaller than the wavelength, and a value for a range is a mean over photon energy.", "The lowest plasmon is taken as the first energy at which ε₁ rises through zero with an ε₂ under 2, or under 5 if that zero is sharp. The strongest peak of energy loss can lie far higher. Over 8 eV ε₁ often grazes zero, so the plasmon can be many eV wide, and another zero could have counted. Its energy hasn't been tested against measurement."], "values": {"unscreened_plasma_energy_of_free_electrons_eV": 3.25, "least_unscreened_plasma_energy_over_polarisations_eV": 3.05, "polarisation_of_plasmon_and_onset": "in the direction in which the crystal conducts best", "lowest_plasmon_eV": 21.47, "interband_onset_eV": null, "reflectance_percent": {"450 nm": 52, "550 nm": 53, "633 nm": 57, "650 nm": 58}, "permittivity_at_633_nm": {"ε1": -0.17, "ε2": 25}, "interband_ε2": {"0.5 eV": 85, "0.75 eV": 51, "1 eV": 45, "1.25 eV": 39, "1.5 eV": 33, "2 eV": 24, "3 eV": 19, "5 eV": 9.9}, "plasmonic_quality_−ε1/ε2_at_633_nm": 0.01, "colour_CIELAB": {"L*": 78, "a*": 2, "b*": 1, "C*": 2}, "sunlight_absorbed_by_an_opaque_piece_percent": 41, "daylight_through_a_10_nm_film_percent": 20, "width_of_hyperbolic_range_eV": 0.0, "absorption_of_a_small_sphere_in_water_um2_per_um3": {"400 to 700 nm": 12, "700 to 1350 nm": 4.1}, "mean_interband_ε2_from_800_to_2500_nm": 47}, "structure": {"cell": {"a": 9.378, "b": 3.375, "c": 6.796, "beta": 113.43}, "sites": [["Nb", "4i", 0.3716, 0, 0.2164], ["V", "2a", 0, 0, 0], ["V", "4i", 0.1292, 0, 0.4355], ["P", "4i", 0.3349, 0, 0.7866]], "relaxed_in": "r²SCAN", "starting_structure": "a calculated one from the Alexandria database"}, "ground_state": {"method": "r²SCAN", "program": "dft", "energy_above_hull_meV_per_atom": 76, "magnetic_order": "none"}, "notes_on_the_results": {"notes": ["The free electrons' plasma energy is 3.25 eV (3.4 at 9° from c, 3.3 along b and 3.1 nearly perpendicular to the bc plane). The plasmon is given for light polarised in the direction in which the crystal conducts best. That polarisation's ε₁ first rises through zero at 1.13 eV, but with an ε₂ of 32 that is too damped to count as a plasmon. The lowest zero that is sharp, or has little loss, is the plasmon at 21.47 eV.", "For light polarised in the direction in which the crystal conducts best, the ε₂ of the transitions between bands is already over 1 at 0.3 eV, the lowest energy that is looked at, so no onset is given. A clear window, in which it stays under 1 just above the plasmon, is looked for only where the plasmon lies under 5 eV.", "At 633 nm, by axis, ε is −1.6 + 25i perpendicular to the bc plane, 0.38 + 23i along c and 0.67 + 25i along b. Depending on the polarisation, the reflectance runs from 56 to 59%, a contrast of 3 points.", "The absorption of a small sphere of it in water has no strong, clear peak between 0.5 and 5 eV, but rises to 53 μm² per μm³ by 5 eV. The sphere's plasmon needs ε₁ near −3.5 and a small ε₂.", "From 3.01 eV to 4.09 eV, ε₁ is negative for one polarisation and positive for another, and that is the widest of several such stretches. But to count as hyperbolic it has to be larger in size than ε₂ in both, and no such range is 0.05 eV wide. Within that stretch it comes nearest at 3.68 eV, where ε is −2.6 + 15i nearly perpendicular to the bc plane and 1.7 + 15i at 7° from c."]}, "run_times": {"this_property": ["r²SCAN single point with independent-particle optics (7 atoms, 735 k-points, 95 bands, k·p interpolation between the k-points): 1.8 min on 4 vCPUs (AMD EPYC)."]}}